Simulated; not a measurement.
{"formula": "La2NiPdZn4", "space_group": "Amm2", "property": "electric field gradients and quadrupole couplings", "method": {"name": "r²SCAN", "program": "our DFT code", "known_error": "In our tests on 74 crystals, 83 quadrupole couplings of various elements lay typically 10% from the measured ones, and within 25% four times in five, though small ones can be far off."}, "notes": ["The gradients are for atoms at rest. Vzz is the tensor's principal value of largest size. A coupling is the size of eQVzz/h, for the isotope's tabulated quadrupole moment Q (Stone, IAEA, INDC(NDS)-0833, 2021). A site's number counts its element's sites in the structure's order.", "The gradient at Pd is what is left of large parts that cancel. In our repeats of gradients over 0.3 × 10²¹ V/m² that passed our other checks, our DFT code's and VASP's sizes differed by over a quarter at 3 of 36 sites of Pd and 12 of 55 of Pt.", "The gradient at Ni is less sure than the known error says. In our repeats of gradients over 0.3 × 10²¹ V/m² that passed our other checks, our DFT code's and VASP's sizes differed by over a quarter at 17 of 48 sites of Ni and 12 of 44 of Ir, against 4% of all others."], "caution": "Some of these results are doubtful; see the notes after them.", "values": {"sites": {"La1": {"Vzz_1e21_V_per_m2": -7.89, "asymmetry": 0.34, "Vzz_axis": "along b", "isotope": "139La", "quadrupole_coupling_size_MHz": 39.3, "highest_NQR_line_MHz": 8.32}, "La2": {"Vzz_1e21_V_per_m2": 5.85, "asymmetry": 0.21, "Vzz_axis": "along a", "isotope": "139La", "quadrupole_coupling_size_MHz": 29.1, "highest_NQR_line_MHz": 6.22}, "Ni": {"Vzz_1e21_V_per_m2": 8.8, "asymmetry": 0.06, "isotope": "61Ni", "quadrupole_coupling_size_MHz": 34.5, "highest_NQR_line_MHz": 17.3}, "Pd": {"Vzz_1e21_V_per_m2": 18.9, "asymmetry": 0.27, "isotope": "105Pd", "quadrupole_coupling_size_MHz": 301, "highest_NQR_line_MHz": 89.1}, "Zn1": {"Vzz_1e21_V_per_m2": 2.85, "asymmetry": 0.28, "isotope": "67Zn", "quadrupole_coupling_size_MHz": 8.41, "highest_NQR_line_MHz": 2.49}, "Zn2": {"Vzz_1e21_V_per_m2": -1.99, "asymmetry": 0.95, "isotope": "67Zn", "quadrupole_coupling_size_MHz": 5.88, "highest_NQR_line_MHz": 1.57}}}, "structure": {"cell": {"a": 7.471, "b": 4.175, "c": 9.885}, "sites": [["La", "2a", 0, 0, 0], ["La", "2b", 0.5, 0, 0.1182], ["Ni", "2a", 0, 0, 0.2688], ["Pd", "2b", 0.5, 0, 0.84], ["Zn", "4c", 0.1849, 0, 0.7142], ["Zn", "4c", 0.2934, 0, 0.3973]], "relaxed_in": "r²SCAN", "starting_structure": "a calculated one from the Open Quantum Materials Database"}, "ground_state": {"method": "r²SCAN", "program": "our DFT code", "energy_above_hull_meV_per_atom": 6, "magnetic_order": "none"}, "notes_on_the_results": {"notes": ["At Ni, Pd, Zn1 and Zn2, a coarser mesh of k-points may change the gradient by up to a quarter, or by 0.04 × 10²¹ V/m² where it is small.", "Where the asymmetry is near 1, Vzz's sign and axis say little."]}, "run_times": {"this_property": ["Our DFT code, r²SCAN single point with electric field gradients, 2 runs (8 atoms): 26 s (1,344 k-points) and 42 s (2,880 k-points) on 16 vCPUs (AMD EPYC)."]}}